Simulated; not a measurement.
{"formula": "Ti3GeC", "space_group": "Cmcm", "property": "surface energy and work function", "of": {"face": "(0 1 0)", "terminations": ["2 Ti, with Ti at 0.86 Å beneath it as cut", "2 Ge, with 2 Ti at 1.28 Å beneath it as cut"]}, "method": {"name": "r²SCAN on a slab", "program": "dft", "known_error": "In our r²SCAN tests, work functions were 0.2 eV too low on average and up to 0.7 (37 faces of 16 crystals), and five elements' mean surface energies within 21% of measurement; compounds' are untested."}, "notes": ["The surface stress is rough: in our test on one face of a metal, it went from 0.8 to 1.9 N/m with the mesh and the thickness.", "The cut breaks 34.2 Ti–Ge (2.65 to 3.14 Å) and 15.2 Ti–Ti (3.11 Å) bonds per nm², for the two new faces together.", "The slab's two sides differ, so its energy and stress are their means, and any pair of numbers is in the order of the terminations.", "The slab is bare and stoichiometric. A learned potential (PET-OMat) chose its cut and starting positions, from which r²SCAN relaxed it, with its middle held. A reconstruction may have been missed, and no other thickness was tried."], "values": {"mean_surface_energy_J_per_m2": 2.34, "work_function_eV": [3.78, 5.12], "mean_tensile_surface_stress_averaged_over_directions_N_per_m": 1.0, "outer_atoms_move_out_from_slab_middle_A": [{"Ti": -0.11}, {"Ge": -0.11}]}, "structure": {"cell": {"a": 3.187, "b": 10.52, "c": 8.26}, "sites": [["Ti", "4c", 0, 0.0466, 0.25], ["Ti", "8f", 0, 0.3718, 0.0457], ["Ge", "4c", 0, 0.7484, 0.25], ["C", "4a", 0, 0, 0]], "relaxed_in": "r²SCAN", "starting_structure": "a calculated one from the Alexandria database", "slab": {"atoms": 30, "thickness_A": 15.8, "surface_cell": {"a": 3.19, "b": 8.26, "gamma": 90.0}}}, "ground_state": {"method": "r²SCAN", "program": "dft", "energy_above_hull_meV_per_atom": 0, "magnetic_order": "none"}, "notes_on_the_results": {"notes": ["Another cut of this face gives 2.06 J/m²."]}, "run_times": {"this_property": ["The learned potential PET-OMat, first guess at the structure, which DFT may not use (10 atoms): 8 s on 4 vCPUs (AMD EPYC).", "The learned potential PET-OMat, screening and relaxations of candidate slabs, 3 runs (at most 112 atoms): from 33 s (1 face) to 5.2 min (14 faces) on 16 vCPUs (AMD EPYC), summing to 6.5 min.", "r²SCAN relaxation in a fixed cell, 4 runs (cell with vacuum): from 36 s (20 atoms, 84 k-points, 6 steps) to 2.2 min (50 atoms, 30 k-points, 5 steps) on 16 vCPUs, summing to 4.3 min.", "r²SCAN single point, 8 runs: from 10 s (10 atoms, 1,547 k-points) to 2.7 min (60 atoms, 63 k-points, cell with vacuum) on 16 vCPUs, summing to 6.8 min.", "Together these used 4.7 vCPU-hours.", "These runs were for 4 cuts of its faces together."]}}